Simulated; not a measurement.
{"title": "The residual resistivity of amorphous Cu65C35", "composition, at.%": {"Cu": 65.0, "C": 35.0}, "series": ["The residual resistivity of amorphous Cu–C"], "method": "The Kubo–Greenwood formula, summed by our own script on the levels and velocities of plane-wave PAW DFT in VASP 6.6.1, in r²SCAN, PBEsol and LDA, all on structures that PBEsol relaxed at 520 eV on 2×2×2 k-points. Each method has one self-consistent run on each cell, on 8 other inequivalent k-points, at 400 eV, with a Gaussian smearing of 0.1 eV and the PBE PAW datasets C and Cu. The runs have no spin, and no moments were tried. A periodic cell conducts perfectly by itself, so each one's conductivity, as a mean over directions, was summed with an added scattering rate η of 0.1 to 0.5 eV (a Lorentzian's half width), and fitted to 1/(ρ + aη) + cη. The result is the cells' mean ρ, and the extrapolation is our own. The atoms are at rest, so it leaves out phonons, as well as grain boundaries, surfaces, spin–orbit coupling and localisation beyond the cell.", "structures found by": "Three glasses of 140 atoms in a cube were quenched on the learned potential PET-MAD-XS, which has no spin, with every mass set to 40 u. Each random packing was held at 4200 K for 4 ps, cooled to 1260 K at a fixed volume, in 20 ps, and then further at zero pressure. The learned potential PET-MAD relaxed its atoms, and PBEsol then relaxed those and its volume. That is a far faster quench than any real one, and a deposited film may be less dense, differently ordered, partly crystalline or of several phases.", "our tests": "We haven't tested the size of the glass's cell, or the speed of its quench.", "lab check": "This method missed its lab check on glasses. r²SCAN (or PBEsol, for one with moments) was off by a factor of 1.5 on average, where our limit for passing is 1.35, against the measured resistivities of 14 amorphous alloys of transition metals with Si, Al or N. It was too low for 12 of them, and sevenfold too low for the richest in Si. It also put two of Ti with Si in the wrong order, among three pairs that differ only in composition. All were of two elements, only one had N, and none had Cu, Ru, Rh, Ir, B, C, O or two transition metals.", "doubts": ["Some of these results are doubtful; see the notes after them."], "results": {"r²SCAN": {"the residual resistivity, in µΩ·cm": 341, "the same from each cell alone, µΩ·cm": [297, 349, 378], "the same from η of 0.2 to 0.6 eV, µΩ·cm": 336, "states at the Fermi level, per eV and atom": 0.19}, "PBEsol": {"the residual resistivity, in µΩ·cm": 322, "the same from each cell alone, µΩ·cm": [277, 327, 361], "the same from η of 0.2 to 0.6 eV, µΩ·cm": 318, "states at the Fermi level, per eV and atom": 0.21}, "LDA": {"the residual resistivity, in µΩ·cm": 322, "the same from each cell alone, µΩ·cm": [275, 329, 362], "the same from η of 0.2 to 0.6 eV, µΩ·cm": 318, "states at the Fermi level, per eV and atom": 0.21}}, "the methods' range, as % of their mean": 6, "each element's rough share of the states at the Fermi level within the atoms' spheres, in r²SCAN, %": {"Cu": 80, "C": 20}, "the relaxed cells, in PBEsol": {"density, g/cm³": 6.74, "shortest and typical distance from an atom of the first element to the nearest of the second, Å": {"C–C": [1.28, 1.32], "C–Cu": [1.82, 1.95], "Cu–Cu": [2.33, 2.43]}}, "the first cell": {"vectors, Å": [[11.62, 0.0, 0.0], [0.0, 11.62, 0.0], [0.0, 0.0, 11.62]], "atoms, Å": [["C", 6.65, 3.77, 6.52], ["C", 1.14, 3.69, 0.86], ["C", 9.25, 6.2, 8.02], ["C", 0.33, 0.11, 8.98], ["C", 3.17, 1.99, 7.56], ["C", 9.94, 2.72, 1.52], ["C", 5.99, 7.94, 9.18], ["C", 8.73, 10.63, 9.02], ["C", 1.22, 6.86, 2.17], ["C", 9.57, 8.9, 5.8], ["C", 2.53, 2.84, 6.75], ["C", 10.84, 9.73, 1.49], ["C", 5.19, 8.88, 9.59], ["C", 4.93, 6.43, 1.75], ["C", 0.15, 4.96, 5.54], ["C", 2.73, 6.51, 10.8], ["C", 9.53, 6.08, 3.03], ["C", 2.32, 10.9, 11.33], ["C", 4.06, 5.4, 1.18], ["C", 9.53, 6.9, 4.06], ["C", 9.96, 10.08, 2.42], ["C", 8.37, 8.35, 0.13], ["C", 7.62, 8.44, 1.2], ["C", 1.21, 3.54, 2.16], ["C", 1.98, 6.38, 3.12], ["C", 9.55, 7.84, 4.97], ["C", 7.78, 11.6, 9.11], ["C", 4.87, 3.34, 10.03], ["C", 4.51, 4.44, 4.13], ["C", 4.13, 6.84, 6.17], ["C", 1.86, 8.96, 8.22], ["C", 10.18, 1.86, 0.54], ["C", 4.11, 6.25, 7.34], ["C", 4.51, 8.96, 1.1], ["C", 0.27, 1.43, 8.76], ["C", 9.68, 7.36, 8.49], ["C", 4.74, 7.74, 1.49], ["C", 7.86, 4.81, 0.1], ["C", 8.97, 4.84, 11.02], ["C", 0.52, 5.95, 6.3], ["C", 1.98, 9.17, 6.93], ["C", 5.6, 4.29, 9.52], ["C", 7.02, 0.16, 1.06], ["C", 5.76, 4.27, 3.75], ["C", 3.3, 5.85, 0.13], ["C", 5.21, 10.5, 7.21], ["C", 2.7, 0.56, 11.2], ["C", 6.31, 2.49, 6.52], ["C", 5.83, 9.7, 6.37], ["Cu", 8.84, 9.74, 4.02], ["Cu", 7.57, 7.33, 8.34], ["Cu", 0.69, 9.92, 0.31], ["Cu", 2.33, 1.01, 9.15], ["Cu", 0.57, 3.29, 9.23], ["Cu", 9.31, 0.24, 7.47], ["Cu", 9.52, 4.29, 2.5], ["Cu", 5.51, 8.05, 5.22], ["Cu", 10.49, 6.09, 10.9], ["Cu", 6.37, 5.26, 1.13], ["Cu", 10.11, 3.96, 4.96], ["Cu", 5.91, 6.26, 3.46], ["Cu", 8.72, 2.31, 3.75], ["Cu", 4.21, 1.73, 10.79], ["Cu", 1.42, 10.25, 9.63], ["Cu", 8.14, 0.29, 5.25], ["Cu", 5.13, 2.73, 8.1], ["Cu", 10.24, 1.5, 5.46], ["Cu", 2.98, 3.41, 9.2], ["Cu", 8.27, 1.58, 1.16], ["Cu", 5.61, 1.43, 1.2], ["Cu", 3.26, 1.16, 1.47], ["Cu", 10.57, 10.59, 9.73], ["Cu", 0.75, 2.82, 5.67], ["Cu", 7.03, 0.58, 10.81], ["Cu", 1.77, 2.28, 11.31], ["Cu", 10.53, 10.59, 5.65], ["Cu", 10.51, 2.45, 7.71], ["Cu", 9.92, 0.24, 3.33], ["Cu", 5.72, 1.15, 5.23], ["Cu", 11.22, 8.04, 9.46], ["Cu", 4.48, 2.5, 3.31], ["Cu", 2.0, 7.91, 9.78], ["Cu", 2.92, 10.13, 1.44], ["Cu", 6.6, 3.16, 11.34], ["Cu", 5.59, 10.55, 1.32], ["Cu", 2.89, 1.13, 5.4], ["Cu", 10.4, 8.35, 0.15], ["Cu", 4.37, 9.22, 3.26], ["Cu", 4.23, 0.45, 7.5], ["Cu", 7.67, 6.89, 5.03], ["Cu", 1.98, 8.47, 3.21], ["Cu", 8.11, 10.39, 1.79], ["Cu", 6.84, 0.85, 7.52], ["Cu", 1.71, 4.54, 7.27], ["Cu", 0.56, 0.59, 4.5], ["Cu", 6.38, 8.72, 11.2], ["Cu", 5.75, 5.52, 6.01], ["Cu", 1.27, 7.27, 7.32], ["Cu", 3.4, 6.23, 4.42], ["Cu", 5.91, 10.76, 9.11], ["Cu", 8.39, 2.02, 9.15], ["Cu", 0.18, 10.11, 3.31], ["Cu", 7.58, 4.35, 4.58], ["Cu", 10.35, 11.55, 0.7], ["Cu", 6.84, 8.44, 2.94], ["Cu", 8.76, 8.85, 9.95], ["Cu", 4.43, 3.48, 1.0], ["Cu", 0.94, 0.39, 1.89], ["Cu", 4.1, 10.6, 5.41], ["Cu", 5.54, 6.03, 8.67], ["Cu", 3.74, 9.66, 8.37], ["Cu", 2.95, 4.51, 2.7], ["Cu", 2.02, 2.16, 3.32], ["Cu", 7.46, 4.79, 9.61], ["Cu", 7.65, 9.19, 6.17], ["Cu", 0.4, 5.7, 9.02], ["Cu", 0.64, 4.67, 3.67], ["Cu", 3.09, 3.66, 5.13], ["Cu", 10.65, 1.57, 10.35], ["Cu", 11.2, 2.41, 3.12], ["Cu", 9.81, 4.13, 9.39], ["Cu", 4.63, 0.15, 3.28], ["Cu", 10.95, 3.83, 11.61], ["Cu", 3.04, 8.38, 5.49], ["Cu", 1.38, 10.2, 5.51], ["Cu", 3.9, 9.61, 10.86], ["Cu", 0.99, 7.19, 0.22], ["Cu", 1.61, 4.76, 10.92], ["Cu", 9.54, 9.24, 7.72], ["Cu", 7.03, 0.63, 3.09], ["Cu", 8.43, 2.67, 6.5], ["Cu", 0.33, 0.47, 6.93], ["Cu", 6.36, 10.36, 4.43], ["Cu", 6.77, 3.16, 2.51], ["Cu", 10.48, 4.89, 7.18], ["Cu", 7.98, 5.09, 7.11], ["Cu", 3.03, 5.88, 8.88], ["Cu", 8.6, 6.49, 1.25], ["Cu", 11.03, 6.31, 1.8], ["Cu", 2.46, 11.01, 3.58]]}, "notes_on_the_results": {"doubts": ["In r²SCAN, PBEsol and LDA the cells have so few levels near the Fermi level that the extrapolation is doubtful.", "Above about 300 µΩ·cm, localisation and the functionals' too small gaps matter, so the true value may be far higher.", "Up to 49 of a cell's light atoms ended within 1.6 Å of another, and so are bonded to each other.", "A relaxation stopped early, with forces of up to 0.30 eV/Å and pressures of up to 0.1 GPa."]}, "run_times": ["melting and quenching, on the learned potential PET-MAD-XS, 3 runs (140 atoms): 1,112 to 1,174 s each on 4 vCPUs (AMD EPYC).", "relaxations with the learned potential PET-MAD, and not DFT, 3 runs (140 atoms): 45 to 70 s each on 4 vCPUs (AMD EPYC).", "PBEsol relaxation, in VASP, 12 runs (140 atoms): 1,279 to 3,386 s each on 32 vCPUs (AMD EPYC).", "r²SCAN single point with optical matrix elements, in VASP, 3 runs (140 atoms): 859 to 1,639 s each on 32 vCPUs (AMD EPYC).", "PBEsol single point with optical matrix elements, in VASP, 3 runs (140 atoms): 617 to 864 s each on 32 vCPUs (AMD EPYC, Intel Xeon).", "LDA single point with optical matrix elements, in VASP, 3 runs (140 atoms): 815 to 1,007 s each on 32 vCPUs (AMD EPYC, Intel Xeon)."]}